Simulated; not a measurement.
{"formula": "ZrTiNb2", "space_group": "P4mm", "property": "plasma frequency and Fermi velocity", "method": {"name": "r²SCAN", "program": "The DFT code and BoltzTraP2 26.3.1", "known_error": "In our tests on 28 metals, its plasma frequencies missed the measured ones by 13% in the median and were mostly too high, most of all in the magnets Fe and FeSn, at 1.7 and 2.6 times the measured."}, "notes": ["BoltzTraP2 interpolated the bands from 144 irreducible k-points. The sums over the Fermi surface are at 300 K, without spin–orbit coupling. The plasma frequency is Drude's, unscreened. All electrons are taken to have one mean free path λ, which isn't calculated. Correlations that make electrons heavier are left out.", "These are the figures of the magnetic order that is given, and can change much with that order."], "caution": "The crystal's structure or ground state is in some doubt; see the notes after the results.", "values": {"plasma_frequency_eV": 4.57, "rms_fermi_velocity_1e5_m_per_s": 3.36, "resistivity_times_mean_free_path_1e-16_ohm_m2": 8.46, "lowest_plasma_frequency_eV": 3.9, "highest_plasma_frequency_eV": 4.88, "resistivity_times_mean_free_path_along_best_axis_1e-16_ohm_m2": 7.48, "resistivity_times_mean_free_path_along_worst_axis_1e-16_ohm_m2": 11.5}, "structure": {"cell": {"a": 3.357, "c": 6.828}, "sites": [["Zr", "1a", 0, 0, 0], ["Ti", "1b", 0.5, 0.5, 0.2805], ["Nb", "1a", 0, 0, 0.5073], ["Nb", "1b", 0.5, 0.5, 0.7282]], "relaxed_in": "r²SCAN", "starting_structure": "a calculated one from the Alexandria database"}, "ground_state": {"method": "r²SCAN", "program": "dft", "energy_above_hull_meV_per_atom": 50, "magnetic_order": "antiferromagnetic"}, "notes_on_the_results": {"notes": ["The plasma frequency is 4.88 eV in the ab plane and 3.90 along c, with a root mean square of 4.57. On their own k-mesh, these sums have 1.36 states per eV and atom at the Fermi level.", "The resistivity times λ is 7.48 × 10⁻¹⁶ Ω m² in the ab plane and 11.5 along c, with a harmonic mean of 8.46.", "The remaining notes are on the crystal's structure and ground state.", "Only some starts reach its moments, and DFT often gives such a metal moments that the real one lacks, so this one's may not be real."]}, "run_times": {"this_property": ["r²SCAN single point with band energies, 3 runs (8 atoms, 1,568 k-points, spin-polarised): from 35 s (bands at 60 k-points) to 49 s (bands at 320 k-points) on 16 vCPUs (AMD EPYC), summing to 2.0 min.", "BoltzTraP2, band interpolation and Boltzmann transport, 2 runs (8 atoms, 22 bands): 6 s (60 irreducible k-points) and 6 s (144 irreducible k-points) on 4 vCPUs (AMD EPYC).", "Together these used 33 vCPU-minutes."]}}